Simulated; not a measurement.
{"formula": "NiCu14Sn", "space_group": "Amm2", "property": "electric field gradients and quadrupole couplings", "method": {"name": "r²SCAN", "program": "dft", "known_error": "In our tests on 74 crystals, 83 quadrupole couplings of various elements lay typically 10% from the measured ones, and within 25% four times in five, though small ones can be far off."}, "notes": ["Spin–orbit coupling is left out, which can move the gradients at and beside Sn. In our tests it moved some heavy elements' by next to nothing, and Bi's in Bi₂Se₃ by over half."], "caution": "Some of these results are doubtful; see the notes after them.", "values": {"sites": null}, "structure": {"cell": {"a": 8.409, "b": 5.094, "c": 8.959}, "sites": [["Ni", "2a", 0, 0, 0], ["Cu", "2b", 0.5, 0, 0.1708], ["Cu", "2b", 0.5, 0, 0.672], ["Cu", "4c", 0.2505, 0, 0.8363], ["Cu", "4c", 0.2591, 0, 0.3315], ["Cu", "4d", 0, 0.248, 0.2488], ["Cu", "4e", 0.5, 0.2493, 0.9203], ["Cu", "8f", 0.2583, 0.2446, 0.0868], ["Sn", "2a", 0, 0, 0.4994]], "relaxed_in": "r²SCAN", "starting_structure": "a calculated one from the Alexandria database"}, "ground_state": {"method": "r²SCAN", "program": "dft", "energy_above_hull_meV_per_atom": 51, "magnetic_order": "none"}, "notes_on_the_results": {"notes": ["The gradients are for atoms at rest. Vzz is the tensor's principal value of largest size, in 10²¹ V/m², and η its asymmetry. C_Q is the size of eQVzz/h, for ⁶³Cu, which has spin 3/2 and Q = −220 mb (Stone, IAEA, INDC(NDS)-0833, 2021). A site's number counts its element's sites in the structure's order. None is given as a value, since a gradient at Cu didn't settle.", "At Cu1, Vzz = −0.58 along a and η = 0.57, so ⁶³Cu has C_Q = 3.10 MHz and its NQR line at 1.63 MHz. A coarser mesh of k-points changes it by 17%.", "The gradient at Cu2 didn't settle, since its Vzz of about +0.34 changes by 0.18 on a coarser mesh of k-points.", "At Cu3, Vzz = −0.72 along its bonds to Cu and Ni and η = 0.51, so ⁶³Cu has C_Q = 3.82 MHz and its NQR line at 1.99 MHz. A coarser mesh of k-points changes it by 17%.", "At Cu4, Vzz = +1.25 along its bonds to Cu and Sn and η = 0.76, so ⁶³Cu has C_Q = 6.63 MHz and its NQR line at 3.62 MHz. A coarser mesh of k-points changes it by 7%.", "At Cu5, Vzz = −2.85 at 40° to its shortest bond (to Cu) and η = 0.91, so ⁶³Cu has C_Q = 15.2 MHz and its NQR line at 8.57 MHz. A coarser mesh of k-points changes it by 6%.", "The gradient at Cu6 didn't settle, since its Vzz of about −0.24 changes by 0.14 on a coarser mesh of k-points.", "At Cu7, Vzz = ±1.35 and η = 0.98, so ⁶³Cu has C_Q = 7.20 MHz and its NQR line at 4.14 MHz. A coarser mesh of k-points changes it by 7%.", "By Löwdin's projections, Cu4's d orbitals hold 9.80 electrons, and dxy + dx²−y² − (dxz + dyz)/2 − dz² is +0.02, with z along the axis of Vzz; Cu5's d orbitals hold 9.78 electrons, and dxy + dx²−y² − (dxz + dyz)/2 − dz² is −0.01, with z along the axis of Vzz; Cu7's d orbitals hold 9.79 electrons, and dxy + dx²−y² − (dxz + dyz)/2 − dz² is +0.02, with z along the axis of Vzz. These counts move charge from anions to cations, so they compare only between sites with like neighbours, and to about 0.03 electron. A positive imbalance makes Vzz more positive, but uneven p orbitals, which aren't counted, often outweigh it.", "Vzz at other sites: Ni +2.66, Sn −7.14.", "At another element's site that isn't called unsure, a coarser mesh of k-points may change the gradient by up to a quarter, or by 0.04 × 10²¹ V/m² where it is small."]}, "run_times": {"this_property": ["r²SCAN single point with electric field gradients, 2 runs (16 atoms): 46 s (500 k-points) and 86 s (1,080 k-points) on 16 vCPUs (Intel Xeon).", "r²SCAN single point (16 atoms, 1,080 k-points): 2.5 min on 16 vCPUs (Intel Xeon).", "Together these used 75 vCPU-minutes."]}}